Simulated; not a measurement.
{"formula": "PbSe", "space_group": "Fm-3m", "property": "large polarons", "method": {"name": "r²SCAN+rVV10, by Fröhlich's model and Feynman's solution of it, from the band masses, the Born charges and the vibrations at Γ, with the response to a field in r²SCAN", "program": "dft", "known_error": "In our tests on six simple semiconductors and halides, the electrons' coupling lay within 20% of the value that follows from measurements in five (listed by Devreese, arXiv:cond-mat/0004497) and was half of it in CuCl (whose measured phonon we took from memory), and holes, edges of d or f bands and compounds of Pb, Bi or Po weren't tested."}, "notes": ["Spin–orbit coupling is left out. Where the edge is made of the p, d or f levels of Pb or Se, it can change a mass severalfold, and the other values change with the mass.", "Masses are in electron masses, at the polar phonons' energy from each band edge, and α is the Fröhlich coupling. The model leaves out short-range forces, which can trap a carrier whatever its α.", "The remaining notes are on the crystal's structure and ground state.", "Without spin–orbit coupling, the gap in r²SCAN+rVV10 of a compound of Pb, Bi or Po can be far wider than the real one, as it is in PbTe and Bi₂Te₃.", "With spin–orbit coupling a gap in r²SCAN+rVV10 is usually too narrow, so it needn't be nearer the real one than the gap without."], "caution": "Some of these results are doubtful; see the notes after them.", "values": {"electron_frohlich_coupling": 0.54, "electron_polaron_binding_meV": 10.0, "electron_polaron_mass_m_e": 0.16, "hole_frohlich_coupling": 0.51, "hole_polaron_binding_meV": 9.4, "hole_polaron_mass_m_e": 0.14, "mean_longitudinal_polar_phonon_meV": 18}, "structure": {"cell": {"a": 6.14}, "sites": [["Pb", "4a", 0, 0, 0], ["Se", "4b", 0.5, 0.5, 0.5]], "relaxed_in": "r²SCAN+rVV10", "starting_structure": "a measured one from the Crystallography Open Database"}, "ground_state": {"method": "r²SCAN+rVV10", "program": "dft", "energy_above_hull_meV_per_atom": 0, "magnetic_order": "none"}, "notes_on_the_results": {"notes": ["ε∞ is 17.58 and ε₀ is 198, and 1/ε∞ − 1/ε₀, as a mean over directions, is 0.0518. The longitudinal polar modes that screen most lie at about 18 meV.", "Electrons, at L: the conductivity mass is 0.15, and α uses ⟨√m⟩² = 0.15. Summed over the polar modes, α is 0.54, and with a mean phonon of 18 meV the length √(ħ/2mω) is 37.7 Å. The polaron is bound by 10 meV, and its mass is 0.16.", "Holes, at L: the conductivity mass is 0.13, and α uses ⟨√m⟩² = 0.13. Summed over the polar modes, α is 0.51, and with a mean phonon of 18 meV the length √(ħ/2mω) is 39.9 Å. The polaron is bound by 9.4 meV, and its mass is 0.14.", "With so narrow a calculated gap, ε∞ and a light band's mass can be far off, and the polarons' values with them.", "Spin–orbit coupling closes the gap in r²SCAN+rVV10, so these values, which leave it out, may be far off.", "The remaining notes are on the crystal's structure and ground state.", "An estimate puts this formula's other structure higher. It rests on a stored DFT result in the DFT code's r²SCAN+rVV10."]}, "run_times": {"this_property": ["r²SCAN+rVV10 finite-difference Γ-point phonons with their ground state (2 atoms, 9×9×9 k-mesh): 13 s on 4 vCPUs (Intel Xeon).", "r²SCAN+rVV10 finite-difference Γ-point phonons with their ground state (2 atoms, 14×14×14 k-mesh): 38 s on 16 vCPUs (Intel Xeon).", "r²SCAN DFPT permittivity and Born charges with their ground state (2 atoms, 9×9×9 k-mesh, 12×12×12 k-mesh for the field's response in a reduced basis): 42 s on 4 vCPUs (Intel Xeon).", "r²SCAN+rVV10 single point with band energies (2 atoms, 7×7×7 k-mesh, bands at 35 k-points): 4 s on 4 vCPUs (AMD EPYC).", "Together these used 14 vCPU-minutes."]}}